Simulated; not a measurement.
{"formula": "BaAg2As2", "space_group": "I4/mmm", "property": "surface energy and work function", "of": {"face": "(1 0 1)", "termination": "half a plane of Ba, with Ag at 1.06 Å beneath it as cut"}, "method": {"name": "r²SCAN on a slab", "program": "dft", "known_error": "In our r²SCAN tests, work functions were 0.2 eV too low on average and up to 0.7 (37 faces of 16 crystals), and five elements' mean surface energies within 21% of measurement; compounds' are untested."}, "notes": ["The surface stress is rough: in our test on one face of a metal, it went from 0.8 to 1.9 N/m with the mesh and the thickness.", "The cut leaves half of one plane on each side, and a face that ends in a whole plane can have very different values.", "The cut breaks 14.4 Ba–As (3.49 Å), 7.2 Ag–Ag (3.23 Å) and 7.2 Ag–As (2.74 Å) bonds per nm², for the two new faces together.", "The slab is bare and stoichiometric. A learned potential (PET-OMat) chose its cut and starting positions, from which r²SCAN relaxed it. A reconstruction may have been missed, and no other thickness was tried."], "values": {"surface_energy_J_per_m2": 0.66, "work_function_eV": 2.1, "tensile_surface_stress_averaged_over_directions_N_per_m": 0.7, "outer_atoms_move_out_from_slab_middle_A": {"Ba": -0.29}}, "structure": {"cell": {"a": 4.574, "c": 11.255}, "sites": [["Ba", "2a", 0, 0, 0], ["Ag", "4d", 0, 0.5, 0.25], ["As", "4e", 0, 0, 0.3844]], "relaxed_in": "r²SCAN", "starting_structure": "a measured one from the Crystallography Open Database", "slab": {"atoms": 40, "thickness_A": 16.9, "surface_cell": {"a": 6.49, "b": 9.16, "gamma": 110.9}}}, "ground_state": {"method": "r²SCAN", "program": "dft", "energy_above_hull_meV_per_atom": 17, "magnetic_order": "none"}, "notes_on_the_results": {"notes": ["Another cut of this face gives 0.63 J/m²."]}, "run_times": {"this_property": ["The learned potential PET-OMat, first guess at the structure, which DFT may not use (5 atoms): 11 s on 4 vCPUs (AMD EPYC).", "The learned potential PET-OMat, screening and relaxations of candidate slabs, 3 runs (at most 112 atoms): from 34 s (1 face) to 2.8 min (12 faces) on 16 vCPUs, summing to 4.2 min.", "r²SCAN relaxation in a fixed cell, 4 runs (cell with vacuum): from 38 s (20 atoms, 64 k-points, 5 steps) to 2.7 min (40 atoms, 24 k-points, 10 steps) on 16 vCPUs (AMD EPYC), summing to 5.5 min.", "r²SCAN single point, 6 runs: from 28 s (10 atoms, 972 k-points) to 1.7 min (40 atoms, 54 k-points, cell with vacuum) on 16 vCPUs (AMD EPYC), summing to 5.2 min.", "r²SCAN single point, 2 runs (5 atoms): 51 s (2,304 k-points) and 65 s (1,656 k-points) on 4 vCPUs (AMD EPYC).", "Together these used 4.1 vCPU-hours.", "These runs were for 4 cuts of its faces together."]}}